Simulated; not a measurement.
{"material": "amorphous Nb₀.₈Sn₀.₂O₂.₄ on GaN", "family": "amorphous insulators on GaN and silicon carbide", "design": {"channel": "GaN", "host": "Nb", "guest": "Sn", "share": 0.2, "nitrogen": 0}, "what": "one periodic stack of amorphous Nb₀.₈Sn₀.₂O₂.₄ and GaN(0001), with two interfaces", "formula": "Ga120Nb24Sn6H18N120O81", "method": "Quenched from the melt with the learned potential PET-MAD, and partly relaxed in r²SCAN with the channel's inner planes held. The barriers use this stack's line-up, HSE06 edges for the channel, and dielectric-dependent PBE0 edges for the vibrating glass. The channel is two mirrored halves, whose backs are capped with hydrogen and face each other across a gap.", "check_against_measurements": {"summary": "Barriers for holes were compared with 18 photoemission values from three groups, mostly of simple oxides on GaN. A change of insulator within one group's values was 0.63 eV off, against 1.03 eV for predicting no change, but among the metal oxides alone it was hardly better than predicting no change. Barriers for electrons failed the same check (1.6 eV off, no better than no change), and oxynitrides, the interface's own dipole and the other properties are unchecked.", "properties": {"barrier for holes": {"bar": "missed, with an error in a change of 0.63 eV, where 0.5 was allowed and predicting no change gives 1.03", "least_change_taken_as_resolved": "0.65 eV"}}, "failed": {"barrier for electrons": "an error in a change of 1.63 eV, against a bar of 0.50 and 1.60 for predicting no change"}}, "known_limit": "Against 12 measured cases on GaN and SiC, ten of this method's conduction edges were within about 0.8 eV, as often high as low. MgO's was about 3 eV too low, and that of an oxide of Al and Ti 1.5 eV too high. So a change in the barrier for electrons between insulators was no better than predicting none.", "caveats": ["By our own rule, a cell is partly crystallised if its cations' strongest Bragg peak is over half a perfect crystal's. Glassy ones have 0.15 to 0.4 of it, and some lie between.", "The hybrid's gaps of these glasses can miss those of real films by about 2 eV either way. Silica's is 9.9 eV against a measured 8.9 (Afanas'ev and Stesmans, 2000), and MgO's barriers on GaN are 2.3 eV for holes and 0.1 for electrons, against a measured 1.2 and 2.8 (Supardan and colleagues, 2019)."], "quench_ps": 13.8, "partly_crystallised": false, "strongest_bragg_peak_of_the_cations": 0.469, "barriers_ev": {"electrons": 0.737, "holes": 1.393}, "r2scan_gap_at_one_k_point_ev": 1.676, "largest_force_left_ev_angstrom": 0.288, "structure_from_learned_potential": {"lattice_angstrom": [[9.567, 5.524, 0.0], [-9.567, 5.524, 0.0], [0.0, 0.0, 52.954]], "sites_fractional": [["Ga", 0.0021, 0.5024, 0.5304], ["Ga", 0.1659, 0.8338, 0.5293], ["Ga", 0.0013, 0.003, 0.5277], ["Ga", 0.1645, 0.3332, 0.5305], ["Ga", 0.3314, 0.6669, 0.5297], ["Ga", 0.3343, 0.169, 0.5302], ["Ga", 0.5041, 0.5023, 0.5314], ["Ga", 0.6671, 0.8313, 0.5306], ["Ga", 0.5016, 0.9991, 0.529], ["Ga", 0.6639, 0.3319, 0.529], ["Ga", 0.8332, 0.6698, 0.5315], ["Ga", 0.8359, 0.1704, 0.5296], ["N", 0.1661, 0.668, 0.5172], ["N", 0.334, 0.0001, 0.5181], ["N", 0.1679, 0.1702, 0.5172], ["N", 0.3346, 0.4998, 0.5191], ["N", 0.5005, 0.8316, 0.5174], ["N", 0.4996, 0.3358, 0.5172], ["N", 0.6677, 0.6666, 0.5176], ["N", 0.8316, 0.0009, 0.518], ["N", 0.6677, 0.1663, 0.517], ["N", 0.8337, 0.502, 0.519], ["N", 0.9997, 0.8337, 0.5171], ["N", 0.0004, 0.3361, 0.5171], ["Ga", 0.1666, 0.6666, 0.4808], ["Ga", 0.3334, 0.0001, 0.4811], ["Ga", 0.1674, 0.1679, 0.4808], ["Ga", 0.334, 0.4998, 0.4817], ["Ga", 0.5003, 0.8329, 0.481], ["Ga", 0.4998, 0.3341, 0.481], ["Ga", 0.6668, 0.6663, 0.4813], ["Ga", 0.8323, 0.9998, 0.4811], ["Ga", 0.667, 0.1667, 0.4807], ["Ga", 0.8337, 0.5008, 0.4816], ["Ga", 0.9995, 0.8325, 0.4808], ["Ga", 0.0001, 0.3339, 0.4809], ["N", 0.0, 0.5, 0.4687], ["N", 0.1667, 0.8333, 0.4687], ["N", 0.0, 0.0, 0.4687], ["N", 0.1667, 0.3333, 0.4687], ["N", 0.3333, 0.6667, 0.4687], ["N", 0.3333, 0.1667, 0.4687], ["N", 0.5, 0.5, 0.4687], ["N", 0.6667, 0.8333, 0.4687], ["N", 0.5, 0.0, 0.4687], ["N", 0.6667, 0.3333, 0.4687], ["N", 0.8333, 0.6667, 0.4687], ["N", 0.8333, 0.1667, 0.4687], ["Ga", 0.0, 0.5, 0.4318], ["Ga", 0.1667, 0.8333, 0.4318], ["Ga", 0.0, 0.0, 0.4318], ["Ga", 0.1667, 0.3333, 0.4318], ["Ga", 0.3333, 0.6667, 0.4318], ["Ga", 0.3333, 0.1667, 0.4318], ["Ga", 0.5, 0.5, 0.4318], ["Ga", 0.6667, 0.8333, 0.4318], ["Ga", 0.5, 0.0, 0.4318], ["Ga", 0.6667, 0.3333, 0.4318], ["Ga", 0.8333, 0.6667, 0.4318], ["Ga", 0.8333, 0.1667, 0.4318], ["N", 0.1667, 0.6667, 0.4197], ["N", 0.3333, 1.0, 0.4197], ["N", 0.1667, 0.1667, 0.4197], ["N", 0.3333, 0.5, 0.4197], ["N", 0.5, 0.8333, 0.4197], ["N", 0.5, 0.3333, 0.4197], ["N", 0.6667, 0.6667, 0.4197], ["N", 0.8333, 1.0, 0.4197], ["N", 0.6667, 0.1667, 0.4197], ["N", 0.8333, 0.5, 0.4197], ["N", 0.0, 0.8333, 0.4197], ["N", 1.0, 0.3333, 0.4197], ["Ga", 0.1667, 0.6667, 0.3827], ["Ga", 0.3333, 1.0, 0.3827], ["Ga", 0.1667, 0.1667, 0.3827], ["Ga", 0.3333, 0.5, 0.3827], ["Ga", 0.5, 0.8333, 0.3827], ["Ga", 0.5, 0.3333, 0.3827], ["Ga", 0.6667, 0.6667, 0.3827], ["Ga", 0.8333, 1.0, 0.3827], ["Ga", 0.6667, 0.1667, 0.3827], ["Ga", 0.8333, 0.5, 0.3827], ["Ga", 0.0, 0.8333, 0.3827], ["Ga", 1.0, 0.3333, 0.3827], ["N", 0.0, 0.5, 0.3706], ["N", 0.1667, 0.8333, 0.3706], ["N", 0.0, 0.0, 0.3706], ["N", 0.1667, 0.3333, 0.3706], ["N", 0.3333, 0.6667, 0.3706], ["N", 0.3333, 0.1667, 0.3706], ["N", 0.5, 0.5, 0.3706], ["N", 0.6667, 0.8333, 0.3706], ["N", 0.5, 0.0, 0.3706], ["N", 0.6667, 0.3333, 0.3706], ["N", 0.8333, 0.6667, 0.3706], ["N", 0.8333, 0.1667, 0.3706], ["Ga", 0.0, 0.5, 0.3337], ["Ga", 0.1667, 0.8333, 0.3337], ["Ga", 0.0, 0.0, 0.3337], ["Ga", 0.1667, 0.3333, 0.3337], ["Ga", 0.3333, 0.6667, 0.3337], ["Ga", 0.3333, 0.1667, 0.3337], ["Ga", 0.5, 0.5, 0.3337], ["Ga", 0.6667, 0.8333, 0.3337], ["Ga", 0.5, 0.0, 0.3337], ["Ga", 0.6667, 0.3333, 0.3337], ["Ga", 0.8333, 0.6667, 0.3337], ["Ga", 0.8333, 0.1667, 0.3337], ["N", 0.1667, 0.6667, 0.3216], ["N", 0.3333, 1.0, 0.3216], ["N", 0.1667, 0.1667, 0.3216], ["N", 0.3333, 0.5, 0.3216], ["N", 0.5, 0.8333, 0.3216], ["N", 0.5, 0.3333, 0.3216], ["N", 0.6667, 0.6667, 0.3216], ["N", 0.8333, 1.0, 0.3216], ["N", 0.6667, 0.1667, 0.3216], ["N", 0.8333, 0.5, 0.3216], ["N", 0.0, 0.8333, 0.3216], ["N", 1.0, 0.3333, 0.3216], ["H", 0.3333, 1.0, 0.3023], ["H", 0.1667, 0.1667, 0.3023], ["H", 0.3333, 0.5, 0.3023], ["H", 0.5, 0.8333, 0.3023], ["H", 0.6667, 0.6667, 0.3023], ["H", 0.6667, 0.1667, 0.3023], ["H", 0.8333, 0.5, 0.3023], ["H", 0.0, 0.8333, 0.3023], ["H", 1.0, 0.3333, 0.3023], ["Ga", 0.0009, 0.5045, 0.9989], ["Ga", 0.1685, 0.8382, 0.0017], ["Ga", 0.001, 0.0044, 0.0004], ["Ga", 0.166, 0.335, 0.9996], ["Ga", 0.3328, 0.6704, 0.0013], ["Ga", 0.3352, 0.1703, 0.0018], ["Ga", 0.5014, 0.5022, 0.9967], ["Ga", 0.6702, 0.837, 0.9999], ["Ga", 0.5029, 0.0032, 0.0013], ["Ga", 0.6733, 0.3379, 0.9965], ["Ga", 0.8336, 0.6708, 0.0007], ["Ga", 0.8361, 0.1714, 0.0009], ["N", 0.1655, 0.6696, 0.013], ["N", 0.3374, 0.0043, 0.0133], ["N", 0.1665, 0.1698, 0.0129], ["N", 0.3364, 0.5032, 0.0112], ["N", 0.5025, 0.8345, 0.0125], ["N", 0.5065, 0.3387, 0.0105], ["N", 0.6645, 0.6675, 0.0117], ["N", 0.8355, 0.0039, 0.0127], ["N", 0.6683, 0.1722, 0.0121], ["N", 0.8342, 0.5043, 0.0113], ["N", 0.0008, 0.8371, 0.0126], ["N", 0.0002, 0.3378, 0.0124], ["Ga", 0.1658, 0.6663, 0.0493], ["Ga", 0.3341, 0.0006, 0.0496], ["Ga", 0.1662, 0.1671, 0.0492], ["Ga", 0.3344, 0.5, 0.0483], ["Ga", 0.5006, 0.8333, 0.0491], ["Ga", 0.5025, 0.3353, 0.0479], ["Ga", 0.6655, 0.6662, 0.0485], ["Ga", 0.8337, 0.0005, 0.0491], ["Ga", 0.6671, 0.1683, 0.0487], ["Ga", 0.8334, 0.4999, 0.0483], ["Ga", 0.9999, 0.8338, 0.0492], ["Ga", 0.0004, 0.3342, 0.0488], ["N", 0.0, 0.5, 0.0611], ["N", 0.1667, 0.8333, 0.0611], ["N", 0.0, 0.0, 0.0611], ["N", 0.1667, 0.3333, 0.0611], ["N", 0.3333, 0.6667, 0.0611], ["N", 0.3333, 0.1667, 0.0611], ["N", 0.5, 0.5, 0.0611], ["N", 0.6667, 0.8333, 0.0611], ["N", 0.5, 0.0, 0.0611], ["N", 0.6667, 0.3333, 0.0611], ["N", 0.8333, 0.6667, 0.0611], ["N", 0.8333, 0.1667, 0.0611], ["Ga", 0.0, 0.5, 0.0981], ["Ga", 0.1667, 0.8333, 0.0981], ["Ga", 0.0, 0.0, 0.0981], ["Ga", 0.1667, 0.3333, 0.0981], ["Ga", 0.3333, 0.6667, 0.0981], ["Ga", 0.3333, 0.1667, 0.0981], ["Ga", 0.5, 0.5, 0.0981], ["Ga", 0.6667, 0.8333, 0.0981], ["Ga", 0.5, 0.0, 0.0981], ["Ga", 0.6667, 0.3333, 0.0981], ["Ga", 0.8333, 0.6667, 0.0981], ["Ga", 0.8333, 0.1667, 0.0981], ["N", 0.1667, 0.6667, 0.1102], ["N", 0.3333, 1.0, 0.1102], ["N", 0.1667, 0.1667, 0.1102], ["N", 0.3333, 0.5, 0.1102], ["N", 0.5, 0.8333, 0.1102], ["N", 0.5, 0.3333, 0.1102], ["N", 0.6667, 0.6667, 0.1102], ["N", 0.8333, 1.0, 0.1102], ["N", 0.6667, 0.1667, 0.1102], ["N", 0.8333, 0.5, 0.1102], ["N", 0.0, 0.8333, 0.1102], ["N", 1.0, 0.3333, 0.1102], ["Ga", 0.1667, 0.6667, 0.1471], ["Ga", 0.3333, 1.0, 0.1471], ["Ga", 0.1667, 0.1667, 0.1471], ["Ga", 0.3333, 0.5, 0.1471], ["Ga", 0.5, 0.8333, 0.1471], ["Ga", 0.5, 0.3333, 0.1471], ["Ga", 0.6667, 0.6667, 0.1471], ["Ga", 0.8333, 1.0, 0.1471], ["Ga", 0.6667, 0.1667, 0.1471], ["Ga", 0.8333, 0.5, 0.1471], ["Ga", 0.0, 0.8333, 0.1471], ["Ga", 1.0, 0.3333, 0.1471], ["N", 0.0, 0.5, 0.1592], ["N", 0.1667, 0.8333, 0.1592], ["N", 0.0, 0.0, 0.1592], ["N", 0.1667, 0.3333, 0.1592], ["N", 0.3333, 0.6667, 0.1592], ["N", 0.3333, 0.1667, 0.1592], ["N", 0.5, 0.5, 0.1592], ["N", 0.6667, 0.8333, 0.1592], ["N", 0.5, 0.0, 0.1592], ["N", 0.6667, 0.3333, 0.1592], ["N", 0.8333, 0.6667, 0.1592], ["N", 0.8333, 0.1667, 0.1592], ["Ga", 0.0, 0.5, 0.1962], ["Ga", 0.1667, 0.8333, 0.1962], ["Ga", 0.0, 0.0, 0.1962], ["Ga", 0.1667, 0.3333, 0.1962], ["Ga", 0.3333, 0.6667, 0.1962], ["Ga", 0.3333, 0.1667, 0.1962], ["Ga", 0.5, 0.5, 0.1962], ["Ga", 0.6667, 0.8333, 0.1962], ["Ga", 0.5, 0.0, 0.1962], ["Ga", 0.6667, 0.3333, 0.1962], ["Ga", 0.8333, 0.6667, 0.1962], ["Ga", 0.8333, 0.1667, 0.1962], ["N", 0.1667, 0.6667, 0.2083], ["N", 0.3333, 1.0, 0.2083], ["N", 0.1667, 0.1667, 0.2083], ["N", 0.3333, 0.5, 0.2083], ["N", 0.5, 0.8333, 0.2083], ["N", 0.5, 0.3333, 0.2083], ["N", 0.6667, 0.6667, 0.2083], ["N", 0.8333, 1.0, 0.2083], ["N", 0.6667, 0.1667, 0.2083], ["N", 0.8333, 0.5, 0.2083], ["N", 0.0, 0.8333, 0.2083], ["N", 1.0, 0.3333, 0.2083], ["H", 0.3333, 1.0, 0.2275], ["H", 0.1667, 0.1667, 0.2275], ["H", 0.3333, 0.5, 0.2275], ["H", 0.5, 0.8333, 0.2275], ["H", 0.6667, 0.6667, 0.2275], ["H", 0.6667, 0.1667, 0.2275], ["H", 0.8333, 0.5, 0.2275], ["H", 0.0, 0.8333, 0.2275], ["H", 1.0, 0.3333, 0.2275], ["O", 0.6973, 0.561, 0.7929], ["Sn", 0.6974, 0.35, 0.6315], ["O", 0.8422, 0.1972, 0.5644], ["O", 0.5131, 0.5081, 0.9619], ["O", 0.2447, 0.4904, 0.8505], ["O", 0.3581, 0.2975, 0.8592], ["O", 0.3054, 0.1639, 0.968], ["O", 0.5812, 0.7968, 0.7177], ["O", 0.6809, 0.6316, 0.7432], ["O", 0.7131, 0.349, 0.9624], ["O", 0.4607, 0.3256, 0.9227], ["Nb", 0.3382, 0.2271, 0.8917], ["O", 0.3384, 0.4073, 0.8967], ["O", 0.5309, 0.5761, 0.8355], ["O", 0.3293, 0.7982, 0.6048], ["Nb", 0.7977, 0.7569, 0.772], ["O", 0.8014, 0.8064, 0.81], ["O", 0.78, 0.9058, 0.7595], ["O", 0.6305, 0.2951, 0.5626], ["Nb", 0.655, 0.8274, 0.8912], ["O", 0.8285, 0.7071, 0.9666], ["O", 0.5386, 0.6861, 0.6051], ["O", 0.4671, 0.4806, 0.6996], ["Nb", 0.815, 0.388, 0.9313], ["O", 0.8987, 0.0051, 0.7041], ["O", 0.4525, 0.9349, 0.6553], ["Nb", 0.0098, 0.346, 0.588], ["Nb", 0.6204, 0.0085, 0.6448], ["O", 0.6993, 0.8659, 0.9655], ["O", 0.0052, 0.5074, 0.9645], ["Sn", 0.4989, 0.8194, 0.585], ["O", 0.4791, 0.1709, 0.8859], ["Nb", 0.7112, 0.6311, 0.824], ["Sn", 0.1474, 0.4764, 0.9455], ["O", 0.0468, 0.2409, 0.6124], ["Nb", 0.4821, 0.5038, 0.9266], ["O", 0.1223, 0.5137, 0.6074], ["O", 0.8677, 0.52, 0.6444], ["O", 0.3397, 0.549, 0.9318], ["Nb", 0.6143, 0.6531, 0.7126], ["O", 0.0056, 0.8747, 0.9248], ["Sn", 0.7388, 0.0002, 0.7303], ["O", 0.192, 0.8733, 0.9675], ["Nb", 0.6755, 0.6537, 0.5934], ["O", 0.5645, 0.3649, 0.655], ["O", 0.7716, 0.963, 0.9218], ["Nb", 0.1458, 0.8572, 0.8968], ["O", 0.8083, 0.1521, 0.9663], ["O", 0.8381, 0.7015, 0.5658], ["O", 0.6484, 0.8029, 0.5649], ["Nb", 0.1592, 0.1759, 0.6276], ["O", 0.3272, 0.1712, 0.5639], ["O", 0.0276, 0.5153, 0.565], ["O", 0.863, 0.8185, 0.605], ["O", 0.7092, 0.92, 0.662], ["Nb", 0.3902, 0.4949, 0.8621], ["Nb", 0.872, 0.9232, 0.6737], ["O", 0.2988, 0.6845, 0.9671], ["O", 0.7547, 0.7255, 0.6892], ["Nb", 0.0242, 0.8819, 0.5841], ["O", 0.18, 0.7211, 0.9227], ["O", 0.7908, 0.56, 0.8482], ["O", 0.1538, 0.3322, 0.9659], ["O", 0.0371, 0.7227, 0.6078], ["O", 0.139, 0.8177, 0.5645], ["O", 0.3225, 0.6891, 0.5638], ["Nb", 0.3088, 0.8302, 0.9462], ["O", 0.77, 0.3713, 0.8927], ["O", 0.979, 0.3843, 0.9232], ["O", 0.4295, 0.5411, 0.6484], ["Nb", 0.1637, 0.6772, 0.5898], ["O", 0.6207, 0.9797, 0.8784], ["O", 0.6524, 0.4707, 0.6029], ["O", 0.5047, 0.979, 0.9668], ["O", 0.2495, 0.2456, 0.6593], ["Nb", 0.8305, 0.8257, 0.9429], ["O", 0.9881, 0.7127, 0.8832], ["O", 0.5304, 0.5012, 0.5661], ["O", 0.9975, 0.9963, 0.965], ["Nb", 0.1724, 0.052, 0.945], ["O", 0.8273, 0.316, 0.6044], ["Nb", 0.4982, 0.0184, 0.8955], ["O", 0.7157, 0.6532, 0.6336], ["O", 0.1864, 0.1688, 0.9201], ["O", 0.4808, 0.8891, 0.9238], ["O", 0.6651, 0.7043, 0.9229], ["O", 0.6203, 0.523, 0.891], ["Sn", 0.4762, 0.3111, 0.5852], ["O", 0.3294, 0.29, 0.611], ["O", 0.5429, 0.199, 0.6083], ["O", 0.9948, 0.0574, 0.6507], ["Nb", 0.4299, 0.4092, 0.6651], ["O", 0.0097, 0.0006, 0.5622], ["O", 0.1871, 0.027, 0.8826], ["Sn", 0.6661, 0.1623, 0.584], ["O", 0.8383, 0.5598, 0.9237], ["O", 0.1318, 0.0104, 0.6099], ["Nb", 0.7895, 0.5409, 0.8844], ["O", 0.772, 0.8188, 0.8709], ["O", 0.5268, 0.9916, 0.5635], ["Nb", 0.6747, 0.025, 0.9451], ["O", 0.662, 0.1546, 0.9231], ["O", 0.2922, 0.9906, 0.926], ["O", 0.6325, 0.9921, 0.6074], ["O", 0.9635, 0.7933, 0.7656], ["O", 0.708, 0.1984, 0.6511], ["O", 0.484, 0.6745, 0.8828], ["Nb", 0.8963, 0.6948, 0.6359], ["O", 0.9726, 0.8195, 0.6617], ["O", 0.3216, 0.882, 0.883], ["O", 0.128, 0.3349, 0.5643]]}, "structure_after_r2scan": {"lattice_angstrom": [[9.567, 5.524, 0.0], [-9.567, 5.524, 0.0], [0.0, 0.0, 52.954]], "sites_fractional": [["Ga", 0.0021, 0.5023, 0.5302], ["Ga", 0.1657, 0.8336, 0.5292], ["Ga", 0.0014, 0.003, 0.5275], ["Ga", 0.1651, 0.3337, 0.5299], ["Ga", 0.3308, 0.6667, 0.5295], ["Ga", 0.3343, 0.1686, 0.5299], ["Ga", 0.5045, 0.5023, 0.5308], ["Ga", 0.6665, 0.8305, 0.5304], ["Ga", 0.502, 0.9988, 0.5287], ["Ga", 0.6646, 0.3313, 0.5284], ["Ga", 0.8335, 0.6703, 0.5312], ["Ga", 0.8361, 0.1702, 0.5293], ["N", 0.1658, 0.668, 0.5173], ["N", 0.3342, 0.9997, 0.5182], ["N", 0.1679, 0.17, 0.5173], ["N", 0.335, 0.5004, 0.519], ["N", 0.5003, 0.831, 0.5175], ["N", 0.5001, 0.3355, 0.5172], ["N", 0.6684, 0.667, 0.5176], ["N", 0.8315, 0.0005, 0.5182], ["N", 0.6682, 0.1659, 0.517], ["N", 0.8341, 0.5024, 0.519], ["N", 0.9999, 0.8339, 0.5172], ["N", 0.0005, 0.3363, 0.5172], ["Ga", 0.1665, 0.6667, 0.4807], ["Ga", 0.3334, 0.0, 0.481], ["Ga", 0.1674, 0.1679, 0.4807], ["Ga", 0.334, 0.4999, 0.4814], ["Ga", 0.5003, 0.8328, 0.4809], ["Ga", 0.4998, 0.334, 0.4808], ["Ga", 0.6669, 0.6665, 0.4811], ["Ga", 0.8322, 0.9998, 0.4809], ["Ga", 0.667, 0.1665, 0.4805], ["Ga", 0.8338, 0.501, 0.4815], ["Ga", 0.9995, 0.8326, 0.4807], ["Ga", 0.0002, 0.334, 0.4807], ["N", 0.0, 0.5, 0.4687], ["N", 0.1667, 0.8333, 0.4687], ["N", 0.0, 0.0, 0.4687], ["N", 0.1667, 0.3333, 0.4687], ["N", 0.3333, 0.6667, 0.4687], ["N", 0.3333, 0.1667, 0.4687], ["N", 0.5, 0.5, 0.4687], ["N", 0.6667, 0.8333, 0.4687], ["N", 0.5, 0.0, 0.4687], ["N", 0.6667, 0.3333, 0.4687], ["N", 0.8333, 0.6667, 0.4687], ["N", 0.8333, 0.1667, 0.4687], ["Ga", 0.0, 0.5, 0.4318], ["Ga", 0.1667, 0.8333, 0.4318], ["Ga", 0.0, 0.0, 0.4318], ["Ga", 0.1667, 0.3333, 0.4318], ["Ga", 0.3333, 0.6667, 0.4318], ["Ga", 0.3333, 0.1667, 0.4318], ["Ga", 0.5, 0.5, 0.4318], ["Ga", 0.6667, 0.8333, 0.4318], ["Ga", 0.5, 0.0, 0.4318], ["Ga", 0.6667, 0.3333, 0.4318], ["Ga", 0.8333, 0.6667, 0.4318], ["Ga", 0.8333, 0.1667, 0.4318], ["N", 0.1667, 0.6667, 0.4197], ["N", 0.3333, 1.0, 0.4197], ["N", 0.1667, 0.1667, 0.4197], ["N", 0.3333, 0.5, 0.4197], ["N", 0.5, 0.8333, 0.4197], ["N", 0.5, 0.3333, 0.4197], ["N", 0.6667, 0.6667, 0.4197], ["N", 0.8333, 1.0, 0.4197], ["N", 0.6667, 0.1667, 0.4197], ["N", 0.8333, 0.5, 0.4197], ["N", 0.0, 0.8333, 0.4197], ["N", 1.0, 0.3333, 0.4197], ["Ga", 0.1667, 0.6667, 0.3827], ["Ga", 0.3333, 1.0, 0.3827], ["Ga", 0.1667, 0.1667, 0.3827], ["Ga", 0.3333, 0.5, 0.3827], ["Ga", 0.5, 0.8333, 0.3827], ["Ga", 0.5, 0.3333, 0.3827], ["Ga", 0.6667, 0.6667, 0.3827], ["Ga", 0.8333, 1.0, 0.3827], ["Ga", 0.6667, 0.1667, 0.3827], ["Ga", 0.8333, 0.5, 0.3827], ["Ga", 0.0, 0.8333, 0.3827], ["Ga", 1.0, 0.3333, 0.3827], ["N", 0.0, 0.5, 0.3706], ["N", 0.1667, 0.8333, 0.3706], ["N", 0.0, 0.0, 0.3706], ["N", 0.1667, 0.3333, 0.3706], ["N", 0.3333, 0.6667, 0.3706], ["N", 0.3333, 0.1667, 0.3706], ["N", 0.5, 0.5, 0.3706], ["N", 0.6667, 0.8333, 0.3706], ["N", 0.5, 0.0, 0.3706], ["N", 0.6667, 0.3333, 0.3706], ["N", 0.8333, 0.6667, 0.3706], ["N", 0.8333, 0.1667, 0.3706], ["Ga", 0.0, 0.5, 0.3337], ["Ga", 0.1667, 0.8333, 0.3337], ["Ga", 0.0, 0.0, 0.3337], ["Ga", 0.1667, 0.3333, 0.3337], ["Ga", 0.3333, 0.6667, 0.3337], ["Ga", 0.3333, 0.1667, 0.3337], ["Ga", 0.5, 0.5, 0.3337], ["Ga", 0.6667, 0.8333, 0.3337], ["Ga", 0.5, 0.0, 0.3337], ["Ga", 0.6667, 0.3333, 0.3337], ["Ga", 0.8333, 0.6667, 0.3337], ["Ga", 0.8333, 0.1667, 0.3337], ["N", 0.1667, 0.6667, 0.3216], ["N", 0.3333, 1.0, 0.3216], ["N", 0.1667, 0.1667, 0.3216], ["N", 0.3333, 0.5, 0.3216], ["N", 0.5, 0.8333, 0.3216], ["N", 0.5, 0.3333, 0.3216], ["N", 0.6667, 0.6667, 0.3216], ["N", 0.8333, 1.0, 0.3216], ["N", 0.6667, 0.1667, 0.3216], ["N", 0.8333, 0.5, 0.3216], ["N", 0.0, 0.8333, 0.3216], ["N", 1.0, 0.3333, 0.3216], ["H", 0.3333, 1.0, 0.3023], ["H", 0.1667, 0.1667, 0.3023], ["H", 0.3333, 0.5, 0.3023], ["H", 0.5, 0.8333, 0.3023], ["H", 0.6667, 0.6667, 0.3023], ["H", 0.6667, 0.1667, 0.3023], ["H", 0.8333, 0.5, 0.3023], ["H", 0.0, 0.8333, 0.3023], ["H", 1.0, 0.3333, 0.3023], ["Ga", 0.9975, 0.4989, 0.9987], ["Ga", 0.1668, 0.8345, 0.0019], ["Ga", 0.9991, 0.0007, 0.0006], ["Ga", 0.1644, 0.3308, 0.9999], ["Ga", 0.3302, 0.6652, 0.0017], ["Ga", 0.3334, 0.1667, 0.0019], ["Ga", 0.5002, 0.498, 0.997], ["Ga", 0.6681, 0.8327, 0.0003], ["Ga", 0.501, 0.9987, 0.0013], ["Ga", 0.6708, 0.3332, 0.9972], ["Ga", 0.8316, 0.6666, 0.0012], ["Ga", 0.8341, 0.1674, 0.0006], ["N", 0.1625, 0.6651, 0.0127], ["N", 0.3359, 0.0005, 0.0131], ["N", 0.1649, 0.1657, 0.0129], ["N", 0.3352, 0.4991, 0.0112], ["N", 0.5003, 0.8303, 0.0125], ["N", 0.5044, 0.3346, 0.0107], ["N", 0.6629, 0.6639, 0.0118], ["N", 0.8337, 0.0006, 0.0125], ["N", 0.6667, 0.1675, 0.0119], ["N", 0.8325, 0.5002, 0.0114], ["N", 0.9992, 0.8338, 0.0125], ["N", 0.9984, 0.3338, 0.0123], ["Ga", 0.1653, 0.6657, 0.0493], ["Ga", 0.3341, 0.0003, 0.0495], ["Ga", 0.1659, 0.1667, 0.0493], ["Ga", 0.3342, 0.4995, 0.0484], ["Ga", 0.5003, 0.8329, 0.0492], ["Ga", 0.502, 0.3346, 0.0481], ["Ga", 0.6652, 0.6658, 0.0487], ["Ga", 0.8336, 0.0004, 0.0491], ["Ga", 0.6669, 0.1677, 0.0487], ["Ga", 0.8333, 0.4994, 0.0484], ["Ga", 0.9997, 0.8335, 0.0493], ["Ga", 0.9999, 0.3337, 0.0488], ["N", 0.0, 0.5, 0.0611], ["N", 0.1667, 0.8333, 0.0611], ["N", 0.0, 0.0, 0.0611], ["N", 0.1667, 0.3333, 0.0611], ["N", 0.3333, 0.6667, 0.0611], ["N", 0.3333, 0.1667, 0.0611], ["N", 0.5, 0.5, 0.0611], ["N", 0.6667, 0.8333, 0.0611], ["N", 0.5, 0.0, 0.0611], ["N", 0.6667, 0.3333, 0.0611], ["N", 0.8333, 0.6667, 0.0611], ["N", 0.8333, 0.1667, 0.0611], ["Ga", 0.0, 0.5, 0.0981], ["Ga", 0.1667, 0.8333, 0.0981], ["Ga", 0.0, 0.0, 0.0981], ["Ga", 0.1667, 0.3333, 0.0981], ["Ga", 0.3333, 0.6667, 0.0981], ["Ga", 0.3333, 0.1667, 0.0981], ["Ga", 0.5, 0.5, 0.0981], ["Ga", 0.6667, 0.8333, 0.0981], ["Ga", 0.5, 0.0, 0.0981], ["Ga", 0.6667, 0.3333, 0.0981], ["Ga", 0.8333, 0.6667, 0.0981], ["Ga", 0.8333, 0.1667, 0.0981], ["N", 0.1667, 0.6667, 0.1102], ["N", 0.3333, 1.0, 0.1102], ["N", 0.1667, 0.1667, 0.1102], ["N", 0.3333, 0.5, 0.1102], ["N", 0.5, 0.8333, 0.1102], ["N", 0.5, 0.3333, 0.1102], ["N", 0.6667, 0.6667, 0.1102], ["N", 0.8333, 1.0, 0.1102], ["N", 0.6667, 0.1667, 0.1102], ["N", 0.8333, 0.5, 0.1102], ["N", 0.0, 0.8333, 0.1102], ["N", 1.0, 0.3333, 0.1102], ["Ga", 0.1667, 0.6667, 0.1471], ["Ga", 0.3333, 1.0, 0.1471], ["Ga", 0.1667, 0.1667, 0.1471], ["Ga", 0.3333, 0.5, 0.1471], ["Ga", 0.5, 0.8333, 0.1471], ["Ga", 0.5, 0.3333, 0.1471], ["Ga", 0.6667, 0.6667, 0.1471], ["Ga", 0.8333, 1.0, 0.1471], ["Ga", 0.6667, 0.1667, 0.1471], ["Ga", 0.8333, 0.5, 0.1471], ["Ga", 0.0, 0.8333, 0.1471], ["Ga", 1.0, 0.3333, 0.1471], ["N", 0.0, 0.5, 0.1592], ["N", 0.1667, 0.8333, 0.1592], ["N", 0.0, 0.0, 0.1592], ["N", 0.1667, 0.3333, 0.1592], ["N", 0.3333, 0.6667, 0.1592], ["N", 0.3333, 0.1667, 0.1592], ["N", 0.5, 0.5, 0.1592], ["N", 0.6667, 0.8333, 0.1592], ["N", 0.5, 0.0, 0.1592], ["N", 0.6667, 0.3333, 0.1592], ["N", 0.8333, 0.6667, 0.1592], ["N", 0.8333, 0.1667, 0.1592], ["Ga", 0.0, 0.5, 0.1962], ["Ga", 0.1667, 0.8333, 0.1962], ["Ga", 0.0, 0.0, 0.1962], ["Ga", 0.1667, 0.3333, 0.1962], ["Ga", 0.3333, 0.6667, 0.1962], ["Ga", 0.3333, 0.1667, 0.1962], ["Ga", 0.5, 0.5, 0.1962], ["Ga", 0.6667, 0.8333, 0.1962], ["Ga", 0.5, 0.0, 0.1962], ["Ga", 0.6667, 0.3333, 0.1962], ["Ga", 0.8333, 0.6667, 0.1962], ["Ga", 0.8333, 0.1667, 0.1962], ["N", 0.1667, 0.6667, 0.2083], ["N", 0.3333, 1.0, 0.2083], ["N", 0.1667, 0.1667, 0.2083], ["N", 0.3333, 0.5, 0.2083], ["N", 0.5, 0.8333, 0.2083], ["N", 0.5, 0.3333, 0.2083], ["N", 0.6667, 0.6667, 0.2083], ["N", 0.8333, 1.0, 0.2083], ["N", 0.6667, 0.1667, 0.2083], ["N", 0.8333, 0.5, 0.2083], ["N", 0.0, 0.8333, 0.2083], ["N", 1.0, 0.3333, 0.2083], ["H", 0.3333, 1.0, 0.2275], ["H", 0.1667, 0.1667, 0.2275], ["H", 0.3333, 0.5, 0.2275], ["H", 0.5, 0.8333, 0.2275], ["H", 0.6667, 0.6667, 0.2275], ["H", 0.6667, 0.1667, 0.2275], ["H", 0.8333, 0.5, 0.2275], ["H", 0.0, 0.8333, 0.2275], ["H", 1.0, 0.3333, 0.2275], ["O", 0.6968, 0.5715, 0.8006], ["Sn", 0.6996, 0.3474, 0.6307], ["O", 0.8447, 0.1974, 0.5645], ["O", 0.5145, 0.4956, 0.9621], ["O", 0.2274, 0.4643, 0.852], ["O", 0.3476, 0.28, 0.8602], ["O", 0.3007, 0.1513, 0.968], ["O", 0.5787, 0.7968, 0.7235], ["O", 0.6633, 0.6276, 0.7502], ["O", 0.7068, 0.3353, 0.963], ["O", 0.4499, 0.3037, 0.9237], ["Nb", 0.3294, 0.2074, 0.893], ["O", 0.3269, 0.3878, 0.8984], ["O", 0.5237, 0.5741, 0.8389], ["O", 0.3296, 0.7987, 0.6046], ["Nb", 0.8007, 0.7448, 0.7807], ["O", 0.8193, 0.8196, 0.8146], ["O", 0.8076, 0.9186, 0.7648], ["O", 0.6344, 0.2934, 0.5623], ["Nb", 0.6455, 0.8067, 0.8913], ["O", 0.8233, 0.6935, 0.9666], ["O", 0.5363, 0.6833, 0.6051], ["O", 0.4891, 0.4786, 0.7016], ["Nb", 0.8159, 0.3679, 0.9334], ["O", 0.9046, 0.0524, 0.7037], ["O", 0.4533, 0.9245, 0.6553], ["Nb", 0.0117, 0.3482, 0.5872], ["Nb", 0.6209, 0.0027, 0.6448], ["O", 0.6954, 0.8547, 0.9655], ["O", 0.9945, 0.4855, 0.964], ["Sn", 0.4971, 0.8169, 0.5847], ["O", 0.4704, 0.152, 0.8859], ["Nb", 0.7122, 0.6474, 0.8331], ["Sn", 0.1479, 0.4661, 0.9455], ["O", 0.0531, 0.2447, 0.6119], ["Nb", 0.4786, 0.4868, 0.9272], ["O", 0.1205, 0.5145, 0.6076], ["O", 0.8666, 0.5213, 0.6437], ["O", 0.3424, 0.5398, 0.9326], ["Nb", 0.6103, 0.644, 0.7188], ["O", 0.0014, 0.8573, 0.9252], ["Sn", 0.785, 0.9315, 0.7299], ["O", 0.1881, 0.8629, 0.9673], ["Nb", 0.6732, 0.6519, 0.593], ["O", 0.5703, 0.3652, 0.6549], ["O", 0.7636, 0.9461, 0.9209], ["Nb", 0.1394, 0.8379, 0.8975], ["O", 0.8059, 0.1426, 0.9658], ["O", 0.8397, 0.7043, 0.5659], ["O", 0.6467, 0.7996, 0.565], ["Nb", 0.173, 0.1868, 0.6255], ["O", 0.3301, 0.172, 0.5638], ["O", 0.0264, 0.5153, 0.5652], ["O", 0.8601, 0.8159, 0.606], ["O", 0.7102, 0.9092, 0.6624], ["Nb", 0.3731, 0.471, 0.864], ["Nb", 0.8839, 0.9431, 0.6729], ["O", 0.2919, 0.6712, 0.9672], ["O", 0.785, 0.7715, 0.7045], ["Nb", 0.0199, 0.8787, 0.5838], ["O", 0.1781, 0.7058, 0.9231], ["O", 0.7836, 0.5531, 0.8512], ["O", 0.1528, 0.3227, 0.9661], ["O", 0.0358, 0.7249, 0.6084], ["O", 0.1362, 0.8172, 0.5646], ["O", 0.3203, 0.6876, 0.564], ["Nb", 0.307, 0.8193, 0.9464], ["O", 0.7658, 0.3507, 0.894], ["O", 0.9811, 0.3704, 0.9229], ["O", 0.4336, 0.5382, 0.6512], ["Nb", 0.1621, 0.6774, 0.59], ["O", 0.6112, 0.9571, 0.8788], ["O", 0.6547, 0.4702, 0.6026], ["O", 0.5005, 0.9671, 0.9668], ["O", 0.2567, 0.2421, 0.6586], ["Nb", 0.8273, 0.8135, 0.9434], ["O", 0.9811, 0.6937, 0.8842], ["O", 0.5343, 0.5016, 0.5656], ["O", 0.9935, 0.9838, 0.965], ["Nb", 0.1682, 0.0347, 0.9458], ["O", 0.827, 0.3132, 0.6046], ["Nb", 0.4892, 0.0002, 0.8955], ["O", 0.7109, 0.646, 0.634], ["O", 0.1768, 0.1471, 0.9203], ["O", 0.4768, 0.8737, 0.9239], ["O", 0.6648, 0.6905, 0.9228], ["O", 0.6091, 0.4987, 0.8928], ["Sn", 0.484, 0.3123, 0.5839], ["O", 0.3385, 0.2998, 0.6097], ["O", 0.5431, 0.1975, 0.6079], ["O", 0.9966, 0.0746, 0.6519], ["Nb", 0.4345, 0.4025, 0.6665], ["O", 0.0093, 0.9995, 0.5623], ["O", 0.1803, 0.0067, 0.883], ["Sn", 0.6674, 0.1595, 0.5839], ["O", 0.8348, 0.5404, 0.925], ["O", 0.1268, 0.0131, 0.6104], ["Nb", 0.7821, 0.5189, 0.8881], ["O", 0.7458, 0.7846, 0.8672], ["O", 0.5301, 0.9904, 0.5634], ["Nb", 0.6707, 0.0101, 0.9453], ["O", 0.6604, 0.1405, 0.9236], ["O", 0.2926, 0.9772, 0.9257], ["O", 0.6311, 0.9884, 0.6078], ["O", 0.9554, 0.7583, 0.7721], ["O", 0.7021, 0.1918, 0.651], ["O", 0.4737, 0.6568, 0.8851], ["Nb", 0.8918, 0.6953, 0.6358], ["O", 0.9492, 0.8148, 0.664], ["O", 0.3161, 0.8637, 0.8829], ["O", 0.1305, 0.3371, 0.564]]}, "definitions": "The barrier for holes is the channel's valence edge less the insulator's, and that for electrons is the insulator's conduction edge less the channel's. By our own rule, the glass's valence edge passes over one filled level for every 20 anions, which in oxides usually puts it 0.2 to 0.7 eV under the highest, and with nitrogen can put it further. Its conduction edge passes over up to as many empty levels that are spread over fewer than ten atoms.", "run_times": ["r²SCAN and HSE06 on the channel's crystal (4 atoms): 11 s on 16 vCPUs (Intel Xeon).", "melt, quench and vibrations of the glass with PET-MAD, 6 runs (102 atoms): 1,233 to 1,827 s each on 4 vCPUs (AMD EPYC, Intel Xeon).", "r²SCAN relaxation of the glass in the DFT code, 6 runs (102 atoms): 348 to 1,288 s each on 16 vCPUs (Intel Xeon).", "levels of the glass in the DFT code, once with HSE06 and twice with dielectric-dependent PBE0, 6 runs (102 atoms): 369 to 899 s each on 16 vCPUs (Intel Xeon).", "melt and quench of the insulator on the channel with PET-MAD, 10 runs (279 atoms): 1,299 to 2,410 s each on 16 vCPUs (AMD EPYC).", "r²SCAN relaxation of the stack in the DFT code, 10 runs (369 atoms): 455 to 1,884 s each on 16 vCPUs (Intel Xeon)."]}